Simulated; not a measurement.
{"formula": "Nb2Mn3Pd", "space_group": "Ama2", "property": "plasma frequency and Fermi velocity", "method": {"name": "r²SCAN", "program": "The DFT code and BoltzTraP2 26.3.1", "known_error": "In our tests on 28 metals, its plasma frequencies missed the measured ones by 13% in the median and were mostly too high, most of all in the magnets Fe and FeSn, at 1.7 and 2.6 times the measured."}, "notes": ["BoltzTraP2 interpolated the bands from 1736 irreducible k-points. The sums over the Fermi surface are at 300 K, without spin–orbit coupling. The plasma frequency is Drude's, unscreened. All electrons are taken to have one mean free path λ, which isn't calculated. Correlations that make electrons heavier are left out.", "These are the figures of the magnetic order that is given, and can change much with that order.", "The remaining notes are on the crystal's structure and ground state.", "r²SCAN can give a metal moments that are too large, or that the real one lacks, and can choose the wrong order.", "r²SCAN's large moments on Mn made several metals' volumes over 5% too large in our tests."], "caution": "The crystal's structure or ground state is in some doubt; see the notes after the results.", "structure": {"cell": {"a": 8.233, "b": 8.86, "c": 5.03}, "sites": [["Nb", "8c", 0.0655, 0.1694, 0], ["Mn", "4b", 0.25, 0.1719, 0.4991], ["Mn", "4b", 0.25, 0.4147, 0.2933], ["Mn", "4b", 0.25, 0.4146, 0.7696], ["Pd", "4a", 0, 0, 0.52]], "relaxed_in": "r²SCAN", "starting_structure": "a calculated one from the Alexandria database"}, "values": {"plasma_frequency_eV": 1.28, "rms_fermi_velocity_1e5_m_per_s": 0.98, "resistivity_times_mean_free_path_1e-16_ohm_m2": 32.6, "lowest_plasma_frequency_eV": 1.1, "highest_plasma_frequency_eV": 1.36, "resistivity_times_mean_free_path_along_best_axis_1e-16_ohm_m2": 29.2, "resistivity_times_mean_free_path_along_worst_axis_1e-16_ohm_m2": 41.2}, "ground_state": {"method": "r²SCAN", "program": "dft", "energy_above_hull_meV_per_atom": 99, "magnetic_order": "antiferromagnetic"}, "notes_on_the_results": {"notes": ["The plasma frequency is 1.36 eV along a, 1.35 along c and 1.10 along b, with a root mean square of 1.28. On their own k-mesh, these sums have 0.99 states per eV and atom at the Fermi level.", "The resistivity times λ is 29.2 × 10⁻¹⁶ Ω m² along a, 30.0 along c and 41.2 along b, with a harmonic mean of 32.6.", "The remaining notes are on the crystal's structure and ground state.", "The crystal's relaxation began in space group P6_3/mmc with 12 atoms in the primitive cell, and didn't keep that symmetry.", "Against the structure on which the magnetic orders were first compared, the lowest one's relaxation strains the crystal by up to 2.2% and shifts atoms by up to 0.12 Å."]}, "run_times": {"this_property": ["r²SCAN single point with band energies, 21 runs (24 atoms, 300 k-points, spin-polarised): from 1.9 min (bands at 160 k-points) to 9.6 min (bands at 248 k-points) on 16 vCPUs, summing to 86 min.", "BoltzTraP2, band interpolation and Boltzmann transport, 5 runs (24 atoms): from 5 s (32 bands, 52 irreducible k-points) to 30 s (32 bands, 1,736 irreducible k-points) on 4 vCPUs, summing to 53 s.", "Together these used 23 vCPU-hours."]}}